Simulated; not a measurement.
{"series": "Rh(cod)(Cp)* → Rh(cod)* + (Cp)* (cod is 1,5-cyclooctadiene, C8H12) (Cp is cyclopentadienyl, C5H5), on the clean faces of conductors", "what_changes": "the face", "about": "These values are gathered from the members' own records, and the series may have further members that aren't given here. A pair of members is compared in the methods that have both. The methods disagree on it if two put it in opposite orders, each by more than any stated margin, and it's otherwise too close to tell if one is within that margin. Signs are counted likewise. A percentage is null where the mean size is within the margin. Agreement between methods doesn't show that they're right.", "quantities": [{"quantity": "the reaction's energy, in eV", "methods_and_checks": ["Plane-wave PAW DFT. rev-vdW-DF2 made the structures and vibrations, from starts that learned potentials proposed, and r²SCAN+rVV10, optB88-vdW and RPBE are single points on those structures. optB88-vdW is close kin to rev-vdW-DF2, so their agreement shows little, and RPBE has no dispersion, so it binds large fragments too weakly. A star marks what is adsorbed. Each fragment is alone in its cell on a clean face, where a film that grows is crowded and rough. Energies are electronic, with no zero-point energy unless they say so. Against 9 binding energies of H, O and small molecules on Ru, Rh and Ir, derived from measurements, the mean absolute error was 0.33 eV (29% of the mean size) in rev-vdW-DF2, 0.49 (43%) in r²SCAN+rVV10, 0.33 (29%) in optB88-vdW and 0.29 (25%) in RPBE. In rev-vdW-DF2, all of them were too strong. RPBE's error is mostly that of NH₃ and two alkanes, which it binds too weakly or not at all. In rev-vdW-DF2, 7 differences between them of over 0.2 eV (0.61 on average) were 25% off, and 100% had the right sign. So rev-vdW-DF2 missed our pass mark (0.2 eV and 25%, with differences under 50% off and 85% right in sign). Trends between faces are barely tested. No measured case had a halogen, a precursor or a large ligand, or was on Mo or a compound. In all 26 whole reactions that were checked against tabulated enthalpies (of metal halides, carbonyls and RuO₄), all four methods put the way from the gaseous precursor to the film too far uphill, by a mean 1.6 to 1.9 eV a molecule (47% to 57% of the mean size). Their spread doesn't show this error, and how it's shared among the steps is unknown."], "members": [{"member": "Rh(100)", "note": "Rh(cod)(Cp)* is taken as it lands from the gas, with no full bond from its Rh to the slab. A form with one may be much lower, and may be the one in which it lands on another face.", "rev-vdW-DF2": -2.54, "r²SCAN+rVV10": -2.69, "optB88-vdW": -2.57, "RPBE": -1.86}, {"member": "Rh(111)", "note": "Rh(cod)(Cp)* is taken as it lands from the gas, with no full bond from its Rh to the slab. A form with one may be much lower, and may be the one in which it lands on another face.", "rev-vdW-DF2": -2.05, "r²SCAN+rVV10": -2.19, "optB88-vdW": -2.1, "RPBE": -1.43}, {"member": "Rh(211)", "note": "Rh(cod)(Cp)* has a ring that lies on the slab, and holds its Rh by only one carbon, so it's well on the way to splitting.", "rev-vdW-DF2": -1.62, "r²SCAN+rVV10": -1.64, "optB88-vdW": -1.68, "RPBE": -2.35}], "agreement": {"margin": 0.05, "all methods but RPBE": {"on_each_member's_sign": {"agree": 3, "disagree": 0}, "on_each_pair's_order": {"agree": 3, "disagree": 0}}, "all methods": {"on_each_member's_sign": {"agree": 3, "disagree": 0}, "on_each_pair's_order": {"agree": 1, "disagree": 2}}, "r²SCAN+rVV10 against rev-vdW-DF2": {"on_each_member's_sign": {"agree": 3, "disagree": 0}, "on_each_pair's_order": {"agree": 3, "disagree": 0}, "mean_difference": -0.103, "mean_absolute_difference_as_percent_of_the_mean_size": 5.0, "mean_absolute_difference_in_changes_between_members_as_percent_of_their_mean_size": 14.1}, "optB88-vdW against rev-vdW-DF2": {"on_each_member's_sign": {"agree": 3, "disagree": 0}, "on_each_pair's_order": {"agree": 3, "disagree": 0}, "mean_difference": -0.0467, "mean_absolute_difference_as_percent_of_the_mean_size": 2.3, "mean_absolute_difference_in_changes_between_members_as_percent_of_their_mean_size": 3.3}, "RPBE against rev-vdW-DF2": {"on_each_member's_sign": {"agree": 3, "disagree": 0}, "on_each_pair's_order": {"agree": 1, "disagree": 2}, "mean_difference": 0.19, "mean_absolute_difference_as_percent_of_the_mean_size": 32.7, "mean_absolute_difference_in_changes_between_members_as_percent_of_their_mean_size": 153.3}}}, {"quantity": "the barrier, as the rise from the reactants to the highest of them, the top and the products, in eV", "methods_and_checks": ["Plane-wave PAW DFT. rev-vdW-DF2 made the structures and vibrations, from starts that learned potentials proposed, and r²SCAN+rVV10, optB88-vdW and RPBE are single points on those structures. optB88-vdW is close kin to rev-vdW-DF2, so their agreement shows little, and RPBE has no dispersion, so it binds large fragments too weakly. A star marks what is adsorbed. Each fragment is alone in its cell on a clean face, where a film that grows is crowded and rough. Energies are electronic, with no zero-point energy unless they say so. Against 15 barriers of small molecules on Ru, Rh, Ir and NiAl, derived from measurements (three are those of functionals that match molecular beams, one of them RPBE), the mean absolute error was 0.41 eV (46% of the mean size) in rev-vdW-DF2, 0.50 (55%) in r²SCAN+rVV10, 0.35 (39%) in optB88-vdW and 0.16 (18%) in RPBE. On average rev-vdW-DF2 put the 7 from the gas 0.56 eV (77%) too low, the 5 splittings on the surface 0.29 eV (31%) too low and the 3 recombinations 0.28 eV (22%) too high. In rev-vdW-DF2, 29 differences between them of over 0.2 eV (0.87 on average) were 58% off, and 86% had the right sign. So rev-vdW-DF2 missed our pass mark (0.2 eV and 25%, with differences under 50% off and 85% right in sign). RPBE met it. Trends between faces are barely tested. No measured case had a halogen, a precursor or a large ligand, or was on Mo or a silicide. In all 26 whole reactions that were checked against tabulated enthalpies (of metal halides, carbonyls and RuO₄), all four methods put the way from the gaseous precursor to the film too far uphill, by a mean 1.6 to 1.9 eV a molecule (47% to 57% of the mean size). Their spread doesn't show this error, and how it's shared among the steps is unknown."], "members": [{"member": "Rh(100)", "note": "On the lowest proposed path DFT couldn't converge this step's saddle, so the barrier is only an estimate, which may be too high or too low. Rh(cod)(Cp)* is taken as it lands from the gas, with no full bond from its Rh to the slab. A form with one may be much lower, and may be the one in which it lands on another face. ", "r²SCAN+rVV10": 0.73, "RPBE": 0.79}, {"member": "Rh(111)", "note": "On the lowest proposed path DFT couldn't converge this step's saddle, so the barrier is only an estimate, which may be too high or too low. Rh(cod)(Cp)* is taken as it lands from the gas, with no full bond from its Rh to the slab. A form with one may be much lower, and may be the one in which it lands on another face. ", "r²SCAN+rVV10": 0.5, "optB88-vdW": 0.4, "RPBE": 0.6}, {"member": "Rh(211)", "note": "Rh(cod)(Cp)* has a ring that lies on the slab, and holds its Rh by only one carbon, so it's well on the way to splitting.", "rev-vdW-DF2": 0.24, "r²SCAN+rVV10": 0.31, "optB88-vdW": 0.18, "RPBE": 0.09}]}]}